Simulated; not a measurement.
{"formula": "MnNbMoO6", "space_group": "P4_2nm", "property": "effective masses", "method": {"name": "r²SCAN+U without spin–orbit coupling or phonons, as the bare bands' conductivity masses, averaged over each edge's carriers at 300 K", "program": "The DFT code and BoltzTraP2 26.3.1", "known_error": "We have no test on magnets, whose masses depend strongly on the functional and the U."}, "notes": ["A carrier's mass is the harmonic mean over directions.", "The distance to the next band is the least at one k-point, among the states within 0.1 eV of the edge.", "The moments are held in their order, which a real crystal may have lost at 300 K. Another order, even of nearly the same energy, can halve or double a heavy mass.", "Values are capped at 50 mₑ. A heavier mass is only rough, and the interpolation's noise can make it far too light.", "These masses can depend strongly on the U, and with the same U two codes differed by a quarter in one of our tests. Real carriers in such a crystal may hop as small polarons, which are left out.", "The remaining notes are on the crystal's structure and ground state.", "The gap in r²SCAN+U may be too narrow, but a U on Mo or W can also open a gap in a crystal that is really a metal.", "r²SCAN+U can choose the wrong magnetic order, or give one to a crystal that really has none."], "caution": "Some of these results are doubtful; see the notes after them.", "values": {"electron_mass_mₑ": 2.8, "electron_masses_by_direction_mₑ": {"in the ab plane": 1.9, "along c": 32}, "electron_density_of_states_mass_mₑ": 6.3, "effective_density_of_conduction_states_at_300_K_per_cm3": 3.9e+20, "distance_to_the_next_conduction_band_of_its_spin_eV": 0.0, "hole_mass_mₑ": 1.6, "hole_masses_by_direction_mₑ": {"in the ab plane": 1.1, "along c": "over 50"}, "hole_density_of_states_mass_mₑ": 5.0, "effective_density_of_valence_states_at_300_K_per_cm3": 2.8e+20, "distance_to_the_next_valence_band_of_its_spin_eV": 0.26}, "structure": {"cell": {"a": 4.697, "c": 9.436}, "sites": [["Mn", "2a", 0, 0, 0], ["Nb", "2a", 0, 0, 0.3413], ["Mo", "2a", 0, 0, 0.6666], ["O", "4c", 0.1898, 0.1898, 0.499], ["O", "4c", 0.2081, 0.2081, 0.8225], ["O", "4c", 0.215, 0.215, 0.1787]], "relaxed_in": "r²SCAN+U (U = 1.7 eV on Mn and 2.7 eV on Mo)", "starting_structure": "a calculated one from the Alexandria database"}, "ground_state": {"method": "r²SCAN+U", "program": "dft", "energy_above_hull_meV_per_atom": 52, "magnetic_order": "antiferromagnetic"}, "notes_on_the_results": {"notes": ["Holes: 1.09 mₑ in the ab plane and over 2400 along c, with a harmonic mean of 1.63. Their density-of-states mass, with all bands and valleys, is 4.99 mₑ. At the edge's own wavevector, the next band of its spin lies 0.51 eV lower. Among the states within 0.1 eV of the edge, that vertical distance falls to about 0.26 eV.", "The gap of these bands, 0.98 eV, is well under HSE06's, 1.73, but HSE06 can overstate the gaps of such compounds, so either may be the nearer.", "The magnetic cell is twice as large as the crystal's primitive cell. That folds the bands, so the next band can be the same one, brought from another wavevector."]}, "run_times": {"this_property": ["r²SCAN+U single point with band energies, 7 runs (36 atoms, 100 k-points, spin-polarised): from 19 s (bands at 1 k-point) to 5.5 min (bands at 320 k-points) on 16 vCPUs (AMD EPYC), summing to 17 min.", "BoltzTraP2, band interpolation and Boltzmann transport (36 atoms, 12 bands, 389 irreducible k-points): 14 s on 4 vCPUs (AMD EPYC).", "Together these used 4.6 vCPU-hours."]}}